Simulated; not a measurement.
{"formula": "ScNbIr2Sb2", "space_group": "Pmn2_1", "property": "Seebeck coefficient against doping and temperature", "of": {"carriers": "holes"}, "method": {"name": "Boltzmann equation at a constant relaxation time, on HSE06's bands with spin–orbit coupling, as our own script fitted them to its levels and r²SCAN's", "program": "The DFT code and BoltzTraP2 26.3.1", "known_error": "In our tests on 16 doped crystals with gaps under 1 eV in r²SCAN, it missed 66 measured coefficients by 20 μV/K in the median, and nine in ten by under 70. Our checks add no k-points between the lines that a note describes, so a value can occasionally be off by several times what they show, above all where many bands cross near an edge, as in a supercell."}, "notes": ["In an intermetallic compound of a transition metal, HSE06 can make the gap far too wide.", "Each mass is that of one parabolic band with as many holes and the same conductivity or Seebeck coefficient. Those are of the holes alone, and count the undoped crystal's own among them.", "While one sign of carrier conducts, the coefficient depends on how the relaxation time changes with energy, and not on its length. The second set of values has scattering in proportion to the density of states, which in doped crystals missed measurements by more, nearly always falling short, and sometimes had the wrong sign.", "The highest power factor is sought among the dopings of 10¹⁷ to 10²¹ per cm³ that give the coefficient the carriers' own sign, and leave the Fermi level within 0.5 eV of the gap.", "Doping only moves the Fermi level in the static crystal's bands, which is crude at 10²¹ per cm³. Phonon drag and polarons are left out, and whether the crystal can be so doped or so heated isn't calculated."], "caution": "Some of these results are doubtful; see the notes after them.", "structure": {"cell": {"a": 4.424, "b": 8.835, "c": 6.245}, "sites": [["Sc", "2a", 0, 0.1246, 0], ["Nb", "2a", 0, 0.6238, 0.0133], ["Ir", "2a", 0, 0.3851, 0.2717], ["Ir", "2a", 0, 0.8622, 0.2421], ["Sb", "2a", 0, 0.1197, 0.4971], ["Sb", "2a", 0, 0.6308, 0.5179]], "relaxed_in": "r²SCAN", "starting_structure": "a calculated one from the Open Quantum Materials Database"}, "values": {"net_doping_per_cm3": [1e+18, 1e+19, 1e+20, 1e+21], "seebeck_coefficient_microvolt_per_K": {"300 K": [494, 299, 120, 23], "600 K": [570, 373, 180, 53], "900 K": [497, 418, 225, 85]}, "seebeck_coefficient_with_scattering_by_density_of_states_microvolt_per_K": {"300 K": [433, 243, 96, -11], "600 K": [529, 333, 146, -7], "900 K": [457, 373, 180, 9]}, "seebeck_coefficient_by_axis_microvolt_per_K": {"a": {"300 K": [497, 302, 121, 19], "600 K": [571, 373, 179, 46], "900 K": [551, 417, 223, 79]}, "b": {"300 K": [406, 210, null, 109], "600 K": [null, null, null, 176], "900 K": [-89, null, null, 219]}, "c": {"300 K": [492, 298, 119, 27], "600 K": [570, 373, 180, 57], "900 K": [423, 418, 226, 82]}}, "conductivity_over_relaxation_time_1e18_per_ohm_m_s": {"300 K": [0.045, 0.45, 4.1, 21], "600 K": [0.038, 0.38, 3.6, 21], "900 K": [0.039, 0.33, 3.1, 20]}, "conductivity_over_relaxation_time_by_axis_1e18_per_ohm_m_s": {"a": {"300 K": [0.093, 0.92, 8.6, 43], "600 K": [0.081, 0.8, 7.6, 42], "900 K": [0.077, 0.68, 6.5, 40]}, "b": {"300 K": [0.0025, 0.022, null, 1.5], "600 K": [null, null, null, 1.9], "900 K": [0.0026, null, null, 2.2]}, "c": {"300 K": [0.04, 0.39, 3.6, 19], "600 K": [0.034, 0.33, 3.1, 19], "900 K": [0.036, 0.29, 2.7, 18]}}, "undoped_seebeck_coefficient_microvolt_per_K": {"600 K": -22, "900 K": -41}, "undoped_seebeck_coefficient_with_scattering_by_density_of_states_microvolt_per_K": {"600 K": -125, "900 K": -38}, "undoped_seebeck_coefficient_by_axis_microvolt_per_K": {"a": {"600 K": 352, "900 K": 211}, "b": {"600 K": -879, "900 K": -612}, "c": {"600 K": -295, "900 K": -240}}, "undoped_conductivity_over_relaxation_time_1e18_per_ohm_m_s": {"600 K": 0.00054, "900 K": 0.021}, "undoped_conductivity_over_relaxation_time_by_axis_1e18_per_ohm_m_s": {"a": {"600 K": 0.00083, "900 K": 0.032}, "b": {"600 K": 0.00015, "900 K": 0.0052}, "c": {"600 K": 0.00066, "900 K": 0.025}}, "undoped_carriers_of_each_sign_per_cm3": {"600 K": 6900000000000000.0, "900 K": 3e+17}, "fermi_level_below_the_valence_band_top_eV": {"300 K": [-0.08, -0.02, 0.07, 0.33], "600 K": [-0.22, -0.1, 0.04, 0.31], "900 K": [-0.38, -0.2, -0.01, 0.29]}, "conductivity_mass_in_electron_masses": {"300 K": [0.62, 0.63, 0.69, 1.3], "600 K": [0.73, 0.74, 0.78, 1.4], "900 K": [0.86, 0.86, 0.91, 1.4]}, "seebeck_mass_in_electron_masses": {"300 K": [1.0, 1.0, 0.97, 0.78], "600 K": [0.91, 0.91, 0.86, 0.89], "900 K": [0.87, 0.87, 0.86, 0.99]}, "highest_power_factor_over_relaxation_time_1e10_W_per_m_K2_s": {"300 K": 6.3, "600 K": 12, "900 K": 17}, "doping_at_that_power_factor_per_cm3": {"300 K": 6e+19, "600 K": 1e+20, "900 K": 2e+20}, "seebeck_coefficient_at_that_power_factor_microvolt_per_K": {"300 K": 157, "600 K": 173, "900 K": 168}, "gap_of_these_bands_eV": 0.94}, "ground_state": {"method": "r²SCAN", "program": "dft", "energy_above_hull_meV_per_atom": 0, "magnetic_order": "none"}, "notes_on_the_results": {"notes": ["The bands are r²SCAN's, corrected by a fit to HSE06's own levels at 39 k-points. Near the edges the fit misses a point that is left out of it by about 6 meV, on average.", "The bands have a gap of 0.94 eV, against a gap of 0.54 eV in r²SCAN with spin–orbit coupling. HSE06 was made self-consistent on a thin k-mesh, which can widen a narrow gap by about 0.05 eV.", "Within 0.3 eV of their top, the valence bands have maxima at Γ (one valley).", "The sums count the calculated bands' states within 1.2 eV of the band edges, with BoltzTraP2's limit on the Fermi function's argument (fd._FD_XMAX) set to 60. For the second set, our script finds the mean squared velocity at each energy in bins of 0.005 meV, on up to eight randomly shifted k-meshes.", "BoltzTraP2 interpolated the bands from 454 k-points that symmetry leaves distinct, and misses further points near the edges by about 4 meV. The crystal's lattice planes lie up to 8.8 Å apart, so each k-point near a band edge was put on a line of 12 across the zone, at right angles to those planes. As a check, the sums were repeated with lines of half as many, and with a Fourier series that is smoother from one line to the next, each time with other random shifts. That changes the given tables of Seebeck coefficients and conductivities by 2% or less, with a coefficient's size taken as at least 86 μV/K and at most 500. The values along an axis are null wherever it conducts under 2% as well as the best, since the fit's errors of a few meV can exceed the bands' own dispersion along it.", "The undoped crystal's own electrons and holes change the coefficient by 10 μV/K or more up to 10¹⁸ per cm³ at 900 K, and the second set's often at heavier doping and lower temperature too. Those values hang on the gap, and on giving electrons and holes the same relaxation time.", "The undoped values hang on the gap, and the coefficient above all on the assumption that electrons and holes have the same relaxation time. At 600 K they hold only for a perfect crystal, since a real one's defects can outnumber so few carriers. At 300 K so few carriers cross the gap that they aren't given.", "The values without an axis are for grains of all orientations side by side. It can conduct under 5% as well along b as it does at best, so the coefficient there is of little use, and a few carriers of the other sign can set it.", "The remaining notes are on the crystal's structure and ground state.", "Without spin–orbit coupling, a narrow gap in r²SCAN of a compound of Sb, Te, Hg or Tl can be too wide as well as too narrow."]}, "run_times": {"this_property": ["r²SCAN+SOC single point with band energies, 7 runs (12 atoms, 80 k-points): from 34 s (bands at 9 k-points) to 1.8 min (bands at 71 k-points) on 16 vCPUs (Intel Xeon), summing to 9.2 min.", "Gaussian-process model of a hybrid's correction to the bands, 3 runs: 1 to 2 s each on 4 vCPUs (AMD EPYC), summing to 5 s.", "HSE06+SOC single point with band energies, 3 runs (12 atoms, 16 k-points, light settings): from 4.1 min to 5.7 min (both of those: bands at 9 k-points) on 16 vCPUs (Intel Xeon), summing to 15 min.", "r²SCAN+SOC single point with band energies, 3 runs (12 atoms, 80 k-points): from 73 s to 75 s (both of those: bands at 74 k-points) on 16 vCPUs (Intel Xeon), summing to 3.7 min.", "BoltzTraP2, band interpolation and Boltzmann transport, 3 runs (12 atoms, 22 bands): from 13 s to 20 s (both of those: 454 irreducible k-points) on 4 vCPUs (AMD EPYC), summing to 51 s.", "BoltzTraP2, band interpolation and search for valleys (12 atoms, 22 bands, 237 irreducible k-points): 3 s on 4 vCPUs (AMD EPYC).", "Together these used 7.5 vCPU-hours."]}}